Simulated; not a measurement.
{"material": "amorphous SiO₂/largely crystalline HfO₂ with an oxide layer of Bi", "family": "dipole layers between amorphous silica and largely crystalline hafnia", "design": {"dopant": "Bi", "codopant": null, "share": 50}, "added_cations_1e14_per_cm2": {"Bi": 7.26}, "method": "Learned potentials made this structure. NEP89 quenched the two films, and PET-MAD relaxed them, and then, with every mass set to 25 u, melted the middle of the stack at 5000 K, held it at 3200 K for 4.5 ps, cooled it to 1400 K in 9 ps and then to 100 K, and relaxed it. r²SCAN at 500 eV (PAW, Γ point, dipole correction) then relaxed it for up to 12 steps, towards 0.12 eV/Å. Atoms tagged 0 stayed where the potentials put them, and those tagged 2 moved as one body. The undoped stacks' and crystalline oxides' values were calculated beforehand in the DFT code, with the same PAW files. A threshold shift is the vacuum step of a blank, which is the same stack with a layer of HfO₂, less this stack's.", "check_against_measurements": "This method missed its check: for six elements, differences between mean shifts were 0.32 V off, where 0.25 was allowed and predicting no change gives 0.44. That supports a large change's direction, and not its size. The other quantities are unchecked. No measured shift was compared for Bi.", "limits": "There is no silicon channel, gate metal or fixed charge, and the layer was put at the interface by hand. The potentials have no explicit long-range electrostatics. PET-MAD's energies favour large dipoles more than r²SCAN's do, so it probably exaggerates differences between layers. The slab's free faces can set its gap. The melt's height is fixed by an assumed volume for each oxide, which the added thickness mostly repeats.", "note": "This is one small glass. Its step scatters from glass to glass by 0.6 to 1.2 V, depending on the layer, so only the mean of many is a prediction. A state's shares are as the DFT code divides it among the atoms, and another division would give other shares.", "zero_of_the_shifts": "The blank only adds HfO₂ to HfO₂, which should shift nothing, yet its vacuum step lies 0.26 ± 0.05 V from that of the stack with no layer, for an unknown cause. So the zero of these shifts is unsure by about that much, and those from the blank were mostly more negative than the measured ones.", "threshold_shift_of_all_cells_V": {"mean": -0.673, "standard_error": 0.064, "cells": 128, "mean_from_the_stack_with_no_layer": -0.408}, "r2SCAN": {"vacuum_step_hafnia_less_silica_eV": -0.837, "slab_gap_eV": 3.563, "highest_filled_state_shares": {"O": 0.95, "Si": 0.0, "Hf": 0.04, "Bi": 0.0}, "lowest_empty_state_shares": {"O": 0.46, "Si": 0.03, "Hf": 0.01, "Bi": 0.49}, "threshold_shift_V": -0.94, "largest_force_left_eV_per_angstrom": 0.093, "dopants": {"Bi": {"effective_coordination_number": 3.68, "oxygen_bond_angstrom": 2.202, "share_of_its_oxygens_on_Si": 0.77, "share_of_its_oxygens_on_Hf": 0.35}}, "Si_O_Si_bridges": 35, "oxygens_on_one_Si": 26, "O_O_bonds": 0}, "structure_from_the_learned_potentials": {"cell_angstrom": [10.5, 10.5, 30.0], "elements": "O O Si O Si Si Si O O O O Si O O O O O O O Si O Si O Si O Si Si O O Si O Si O O O O O Si O O Si O Si Si O O Si O O O O Si Si O O O Si O Si O O O O O O O O Si O Si Si O O O O O Hf O O Hf Hf Hf O O Hf O O O O O Hf O O Hf Hf Hf Hf O O O O O Hf O Hf O O O Hf O O O O O O O Hf Hf Hf Hf Hf O Hf Hf O O O O O O Hf O O Hf O O O Hf O O Hf O O O O Bi O O O Bi O O Bi Bi Bi O Bi O O O Bi O Bi O", "tags": "10101110010010010110101010010010010000111011101000000100111001110110001011212111111121122221121212111121122121122222111111212111111121111221111111111111111111111111", "positions_angstrom": [[3.465, 1.294, 10.001], [4.858, 1.587, 7.65], [6.425, 6.246, 10.076], [4.294, 5.002, 6.728], [10.434, 3.198, 11.833], [3.683, 7.226, 10.097], [4.207, 6.057, 16.059], [9.667, 4.363, 6.133], [8.791, 8.791, 8.276], [3.491, 8.576, 10.978], [9.619, 6.216, 7.796], [8.195, 3.984, 6.754], [4.965, 6.415, 10.786], [8.882, 0.385, 5.182], [7.023, 5.058, 6.397], [9.39, 3.453, 10.651], [2.601, 3.229, 5.917], [2.46, 6.178, 10.268], [5.116, 1.83, 13.294], [2.325, 1.642, 6.018], [0.922, 6.572, 12.305], [7.65, 1.052, 6.027], [9.988, 8.06, 15.265], [9.894, 7.629, 8.532], [2.686, 0.335, 12.509], [5.708, 5.776, 6.985], [1.197, 8.036, 6.257], [7.278, 4.968, 10.555], [0.794, 8.129, 7.854], [0.125, 5.529, 6.702], [7.217, 7.605, 10.479], [8.999, 10.402, 8.282], [2.305, 1.253, 7.621], [0.519, 1.679, 11.883], [0.942, 1.291, 5.275], [7.701, 0.554, 7.579], [5.988, 5.991, 8.573], [3.509, 1.893, 8.528], [4.865, 9.712, 14.01], [7.444, 9.74, 12.062], [2.014, 5.504, 11.687], [0.524, 9.231, 5.404], [7.512, 8.122, 12.049], [10.302, 9.085, 16.476], [9.824, 3.401, 13.324], [8.339, 3.732, 8.35], [9.505, 2.591, 17.536], [3.242, 3.494, 8.537], [4.696, 9.592, 7.094], [5.389, 7.23, 6.324], [7.774, 2.646, 5.974], [4.857, 0.524, 6.392], [4.173, 8.086, 7.001], [6.955, 2.419, 10.341], [3.883, 7.493, 8.495], [3.593, 0.827, 5.409], [7.963, 3.6, 9.944], [0.722, 8.316, 17.571], [10.459, 7.747, 11.677], [1.544, 5.079, 7.362], [6.196, 0.616, 5.494], [5.777, 5.072, 18.617], [3.253, 5.202, 12.652], [10.183, 7.454, 10.1], [0.556, 6.672, 5.636], [8.929, 0.375, 9.81], [1.22, 4.12, 11.467], [10.387, 0.167, 5.762], [2.803, 8.039, 6.14], [2.924, 4.26, 7.132], [5.142, 0.736, 14.498], [10.269, 0.291, 7.372], [5.128, 2.734, 21.532], [8.571, 1.053, 21.95], [6.139, 4.52, 22.995], [4.454, 7.08, 17.275], [1.864, 6.267, 23.972], [5.076, 6.272, 21.391], [3.043, 4.984, 16.311], [8.192, 7.851, 19.73], [5.532, 3.131, 19.363], [2.281, 1.169, 16.75], [8.875, 4.015, 18.113], [8.467, 7.965, 21.981], [9.549, 1.018, 23.749], [5.795, 1.126, 18.92], [3.536, 1.025, 20.198], [6.137, 1.02, 23.002], [8.335, 2.768, 24.096], [3.194, 8.018, 23.933], [7.027, 6.273, 22.376], [6.484, 7.39, 13.048], [0.277, 5.294, 16.697], [1.864, 9.764, 23.975], [4.009, 8.058, 22.087], [7.028, 2.769, 22.377], [1.697, 4.513, 17.707], [8.333, 6.262, 24.092], [3.762, 1.249, 15.327], [7.619, 9.75, 20.364], [10.047, 9.04, 19.842], [10.016, 6.542, 19.715], [9.551, 4.519, 23.737], [6.14, 9.674, 17.53], [7.162, 4.917, 17.076], [3.19, 1.016, 23.923], [0.113, 2.76, 23.033], [5.694, 8.022, 19.504], [7.028, 9.77, 22.38], [8.719, 4.402, 21.974], [2.727, 6.281, 22.138], [8.333, 9.764, 24.102], [0.112, 6.266, 23.036], [0.111, 9.764, 23.045], [6.137, 8.02, 23.004], [0.824, 4.513, 24.809], [4.109, 4.568, 22.109], [4.134, 0.945, 22.135], [9.261, 4.71, 20.045], [9.417, 0.382, 20.187], [4.688, 9.876, 19.114], [8.154, 5.551, 15.468], [9.549, 8.018, 23.745], [4.414, 6.479, 19.241], [3.192, 4.52, 23.921], [3.152, 8.203, 20.038], [2.294, 6.137, 18.771], [2.748, 9.756, 22.207], [8.842, 1.413, 18.517], [7.625, 6.068, 20.439], [7.073, 1.004, 17.264], [5.127, 9.787, 21.393], [0.824, 1.018, 24.818], [2.116, 2.497, 20.076], [0.666, 1.214, 20.311], [8.816, 2.181, 16.125], [6.514, 2.97, 17.428], [1.863, 2.765, 23.97], [0.823, 8.013, 24.817], [3.222, 10.284, 17.787], [1.178, 7.735, 19.335], [3.79, 4.268, 20.06], [9.023, 7.603, 12.425], [2.642, 2.803, 22.063], [8.752, 9.585, 16.937], [1.568, 0.214, 10.671], [1.416, 2.112, 14.898], [0.678, 4.016, 19.716], [7.292, 3.226, 20.333], [10.019, 1.451, 14.352], [0.649, 10.439, 16.122], [6.481, 0.78, 15.385], [5.36, 5.612, 13.383], [2.999, 2.331, 13.299], [7.104, 8.276, 16.268], [0.593, 2.539, 17.455], [3.147, 8.846, 13.17], [7.732, 6.972, 17.837], [0.694, 9.133, 11.976], [4.136, 6.846, 14.616], [6.811, 0.346, 10.347], [2.885, 2.68, 18.104], [10.086, 5.917, 14.852], [5.608, 5.223, 15.764]]}, "structure_after_r2SCAN": {"cell_angstrom": [10.5, 10.5, 30.0], "elements": "O O Si O Si Si Si O O O O Si O O O O O O O Si O Si O Si O Si Si O O Si O Si O O O O O Si O O Si O Si Si O O Si O O O O Si Si O O O Si O Si O O O O O O O O Si O Si Si O O O O O Hf O O Hf Hf Hf O O Hf O O O O O Hf O O Hf Hf Hf Hf O O O O O Hf O Hf O O O Hf O O O O O O O Hf Hf Hf Hf Hf O Hf Hf O O O O O O Hf O O Hf O O O Hf O O Hf O O O O Bi O O O Bi O O Bi Bi Bi O Bi O O O Bi O Bi O", "tags": "10101110010010010110101010010010010000111011101000000100111001110110001011212111111121122221121212111121122121122222111111212111111121111221111111111111111111111111", "positions_angstrom": [[3.456, 1.286, 10.004], [4.858, 1.587, 7.65], [6.519, 6.252, 10.039], [4.294, 5.002, 6.728], [10.585, 2.992, 11.64], [3.722, 7.101, 10.062], [4.397, 5.834, 15.735], [9.667, 4.363, 6.133], [8.791, 8.791, 8.276], [3.38, 8.362, 11.014], [9.619, 6.216, 7.796], [8.195, 3.984, 6.754], [5.069, 6.429, 10.778], [8.882, 0.385, 5.182], [7.023, 5.058, 6.397], [9.499, 3.471, 10.574], [2.601, 3.229, 5.917], [2.613, 5.93, 10.104], [5.62, 1.107, 12.621], [2.325, 1.642, 6.018], [1.113, 6.374, 12.132], [7.65, 1.052, 6.027], [10.27, 7.733, 14.991], [9.894, 7.629, 8.532], [2.778, 0.08, 12.376], [5.708, 5.776, 6.985], [1.197, 8.036, 6.257], [7.36, 4.976, 10.532], [0.794, 8.129, 7.854], [0.125, 5.529, 6.702], [7.338, 7.593, 10.425], [8.999, 10.402, 8.282], [2.305, 1.253, 7.621], [0.585, 1.446, 11.587], [0.942, 1.291, 5.275], [7.701, 0.554, 7.579], [5.988, 5.991, 8.573], [3.509, 1.893, 8.528], [4.991, 9.293, 13.833], [7.712, 9.567, 12.167], [2.174, 5.257, 11.52], [0.524, 9.231, 5.404], [7.702, 7.966, 12.021], [10.696, 8.807, 16.129], [10.048, 3.132, 13.167], [8.339, 3.732, 8.35], [9.792, 2.288, 17.152], [3.242, 3.494, 8.537], [4.696, 9.592, 7.094], [5.389, 7.23, 6.324], [7.774, 2.646, 5.974], [4.857, 0.524, 6.392], [4.173, 8.086, 7.001], [7.038, 2.439, 10.444], [3.883, 7.493, 8.495], [3.593, 0.827, 5.409], [8.031, 3.582, 9.946], [1.148, 8.063, 17.21], [10.589, 7.566, 11.639], [1.544, 5.079, 7.362], [6.196, 0.616, 5.494], [6.047, 4.755, 18.232], [3.409, 4.925, 12.46], [10.274, 7.409, 10.063], [0.556, 6.672, 5.636], [8.949, 0.363, 9.812], [1.404, 3.864, 11.303], [10.387, 0.167, 5.762], [2.803, 8.039, 6.14], [2.924, 4.26, 7.132], [5.519, 0.304, 14.047], [10.269, 0.291, 7.372], [5.426, 2.42, 21.139], [8.882, 0.747, 21.543], [6.44, 4.205, 22.591], [4.617, 6.828, 16.965], [2.166, 5.951, 23.568], [5.372, 5.953, 21.004], [3.289, 4.694, 15.959], [8.475, 7.532, 19.322], [5.808, 2.795, 18.969], [2.686, 0.947, 16.285], [9.127, 3.703, 17.708], [8.764, 7.647, 21.578], [9.851, 0.702, 23.346], [6.15, 0.802, 18.532], [3.867, 0.733, 19.768], [6.439, 0.704, 22.598], [8.637, 2.452, 23.692], [3.495, 7.703, 23.529], [7.328, 5.957, 21.973], [6.685, 7.173, 12.978], [0.51, 4.998, 16.391], [2.166, 9.448, 23.571], [4.321, 7.75, 21.694], [7.329, 2.454, 21.973], [1.956, 4.212, 17.355], [8.635, 5.947, 23.688], [4.234, 1.132, 14.794], [7.922, 9.438, 19.971], [10.342, 8.717, 19.436], [10.303, 6.22, 19.302], [9.852, 4.203, 23.333], [6.546, 9.338, 17.142], [7.402, 4.603, 16.693], [3.491, 0.701, 23.519], [0.414, 2.445, 22.629], [6.012, 7.69, 19.116], [7.329, 9.455, 21.976], [9.018, 4.085, 21.57], [3.02, 5.97, 21.737], [8.634, 9.449, 23.698], [0.413, 5.95, 22.632], [0.413, 9.448, 22.641], [6.438, 7.704, 22.6], [1.126, 4.198, 24.405], [4.418, 4.246, 21.722], [4.439, 0.626, 21.732], [9.541, 4.394, 19.638], [9.723, 0.058, 19.791], [5.064, 9.552, 18.67], [8.379, 5.242, 15.078], [9.851, 7.703, 23.341], [4.683, 6.155, 18.881], [3.493, 4.204, 23.517], [3.459, 7.89, 19.652], [2.551, 5.804, 18.446], [3.052, 9.445, 21.806], [9.149, 1.136, 18.166], [7.915, 5.752, 20.04], [7.4, 0.696, 16.858], [5.433, 9.475, 20.981], [1.125, 0.703, 24.415], [2.419, 2.165, 19.691], [0.983, 0.865, 19.917], [9.084, 1.835, 15.766], [6.748, 2.651, 16.998], [2.164, 2.45, 23.566], [1.124, 7.697, 24.413], [3.664, 10.064, 17.26], [1.477, 7.428, 18.987], [4.07, 3.942, 19.674], [9.169, 7.314, 12.372], [2.94, 2.474, 21.665], [9.176, 9.34, 16.621], [1.677, -0.1, 10.545], [1.812, 1.861, 14.456], [0.934, 3.653, 19.318], [7.574, 2.911, 19.93], [10.374, 1.126, 14.009], [1.081, 10.12, 15.674], [6.837, 0.388, 14.959], [5.549, 5.389, 13.104], [3.394, 2.034, 12.88], [7.61, 7.986, 15.833], [0.877, 2.234, 17.004], [3.121, 8.585, 13.227], [8.052, 6.651, 17.43], [0.742, 8.975, 12.007], [4.253, 6.616, 14.297], [6.81, 0.357, 10.662], [3.173, 2.383, 17.695], [10.334, 5.549, 14.529], [5.827, 5.046, 15.42]]}, "run_times": ["melt and quench of 2 cells with the learned potential PET-MAD, 64 runs (164 atoms): 2,056 to 6,137 s each on 4 vCPUs (AMD EPYC, Intel Xeon).", "r²SCAN relaxation, 128 runs (164 atoms): 102 to 1,683 s each on 16 vCPUs (AMD EPYC, Intel Xeon).", "HSE06 single point, 4 runs (164 atoms): 392 to 1,036 s each on 16 vCPUs (AMD EPYC, Intel Xeon)."]}